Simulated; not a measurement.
{"formula": "SrRuAl11", "space_group": "C2/m", "property": "Mössbauer parameters", "of": {"nucleus": "99Ru"}, "method": {"name": "r²SCAN", "program": "dft", "known_error": "In our tests its isomer shifts missed 11 measured ones by 0.06 mm/s on average, of a range of 1.9."}, "notes": ["The parameters are for atoms at rest. Velocities are for the γ ray of 89.4 keV. The coupling is eQVzz, for the excited level's tabulated quadrupole moment Q of +231 mb (Stone, IAEA, INDC(NDS)-0833, 2021).", "The isomer shift is against Ru metal, from the density at the nucleus by a straight line that is fitted to the measured shifts of 11 sites. Four of those are complex ions, which we calculated in salts of our own choice. We haven't compared this nucleus's calculated couplings with measured ones."], "caution": "Some of these results are doubtful; see the notes after them.", "structure": {"cell": {"a": 5.243, "b": 12.771, "c": 7.153, "beta": 110.73}, "sites": [["Sr", "2a", 0, 0, 0], ["Ru", "2d", 0, 0.5, 0.5], ["Al", "2c", 0, 0, 0.5], ["Al", "4e", 0.25, 0.25, 0], ["Al", "8j", 0.1094, 0.3892, 0.2318], ["Al", "8j", 0.1887, 0.1738, 0.3618]], "relaxed_in": "r²SCAN", "starting_structure": "a calculated one from the Alexandria database"}, "values": {"sites": {"Ru": {"isomer_shift_mm_per_s": -0.42, "quadrupole_coupling_mm_per_s": 0.07, "Vzz_1e21_V_per_m2": 0.9, "asymmetry": 0.71, "Vzz_axis": "towards a neighbouring Al"}}}, "ground_state": {"method": "r²SCAN", "program": "dft", "energy_above_hull_meV_per_atom": 44, "magnetic_order": "none"}, "notes_on_the_results": {"notes": ["At Ru, a coarser mesh of k-points changes the quadrupole coupling by 0.01 mm/s.", "By Löwdin's projections, Ru's d orbitals hold 7.70 electrons, and dxy + dx²−y² − (dxz + dyz)/2 − dz² is +0.07, with z along the axis of Vzz. These counts move charge from anions to cations, so they compare only between sites with like neighbours, and to about 0.03 electron. A positive imbalance makes Vzz more positive, but uneven p orbitals, which aren't counted, often outweigh it."]}, "run_times": {"this_property": ["r²SCAN single point with electric field gradients, 2 runs (13 atoms): 8 s (384 k-points) and 14 s (900 k-points) on 16 vCPUs (AMD EPYC).", "r²SCAN single point (13 atoms, 384 k-points): 10 s on 16 vCPUs (AMD EPYC).", "Together these used 8.5 vCPU-minutes."]}}